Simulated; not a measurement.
{"series": "Capture at the (-1/-2) level of C_Si in SiGe, ordered as zinc blende (the real alloy is random), alone and with a neighbouring defect", "what_changes": "the neighbour", "about": "These values are gathered from the members' own records, and the series may have further members that aren't given here. A pair of members is compared in the methods that have both. The methods disagree on it if two put it in opposite orders, each by more than any stated margin, and it's otherwise too close to tell if one is within that margin. Signs are counted likewise. A percentage is null where the mean size is within the margin. Agreement between methods doesn't show that they're right.", "quantities": [{"quantity": "the level above the valence band, in eV", "methods_and_checks": ["DFT, in supercells of 120 to 224 sites, with the screened hybrid HSE06, r²SCAN with 1/ε∞ of exact exchange (DD-r²SCAN), the middle-range hybrid HISS and plain r²SCAN. Each has its own band edges and its own curves, along the line between the two charges' minima. A small v is a vacancy. HSE06's levels passed their lab check, missing 55 measured ones, mostly in Si, Ge and GaN, by 0.13 eV on average (10% of the gap), while HISS's and r²SCAN's failed it. HSE06's differences within a host missed by 0.14 eV, nearly their own mean size, its only three in oxides were about 0.4 eV too shallow, and no gate oxide or silicon nitride was checked."], "members": [{"member": "C_Si–v_Ge", "note": "Its own record has further notes. The search for starts, in HSE06 or r²SCAN, met a state well under its own lowest C_Si–v_Ge(-1), at this charge or another, in which the host had rearranged further or another defect had formed. That state wasn't taken as a start. The search for starts, in HSE06 or r²SCAN, met a state well under its own lowest C_Si–v_Ge(-2), at this charge or another, in which the host had rearranged further or another defect had formed. That state wasn't taken as a start.", "HSE06": 0.85, "DD-r²SCAN": 0.88, "HISS": 1.15}, {"member": "C_Si–v_Si", "note": "Its own record has further notes."}]}, {"quantity": "the mean of the two charges' relaxation energies, in eV", "methods_and_checks": ["DFT, in supercells of 120 to 224 sites, with the screened hybrid HSE06, r²SCAN with 1/ε∞ of exact exchange (DD-r²SCAN), the middle-range hybrid HISS and plain r²SCAN. Each has its own band edges and its own curves, along the line between the two charges' minima. A small v is a vacancy. These missed their lab check: 20 in HSE06, mostly in GaN, were too large by 0.17 eV on average (53% of their mean), as an offset and not a factor, though changes within a host were good to 28%."], "members": [{"member": "C_Si–v_Ge", "note": "Its own record has further notes.", "HSE06": 0.16, "DD-r²SCAN": 0.15, "HISS": 0.18, "r²SCAN": 0.12}, {"member": "C_Si–v_Si", "note": "Its own record has further notes.", "HSE06": 0.13, "DD-r²SCAN": 0.19, "r²SCAN": 0.1}], "agreement": {"margin": 0.03, "all methods": {"on_each_member's_sign": {"agree": 2, "disagree": 0}, "on_each_pair's_order": {"agree": 0, "disagree": 0, "too_close_to_tell": 1}}, "DD-r²SCAN against HSE06": {"on_each_member's_sign": {"agree": 2, "disagree": 0}, "on_each_pair's_order": {"agree": 0, "disagree": 0, "too_close_to_tell": 1}, "mean_difference": 0.025, "mean_absolute_difference_as_percent_of_the_mean_size": 24.1, "mean_absolute_difference_in_changes_between_members_as_percent_of_their_mean_size": null}, "r²SCAN against HSE06": {"on_each_member's_sign": {"agree": 2, "disagree": 0}, "on_each_pair's_order": {"agree": 0, "disagree": 0, "too_close_to_tell": 1}, "mean_difference": -0.035, "mean_absolute_difference_as_percent_of_the_mean_size": 24.1, "mean_absolute_difference_in_changes_between_members_as_percent_of_their_mean_size": null}}}, {"quantity": "the classical barrier to capturing an electron, in eV, where the level is in the gap and the curves give one under 2.5", "methods_and_checks": ["DFT, in supercells of 120 to 224 sites, with the screened hybrid HSE06, r²SCAN with 1/ε∞ of exact exchange (DD-r²SCAN), the middle-range hybrid HISS and plain r²SCAN. Each has its own band edges and its own curves, along the line between the two charges' minima. A small v is a vacancy. These missed their lab check: half of 16 in HSE06 were 0.12 to 2.3 eV where the measured activation energy is under 0.09, so a high one doesn't show that the real capture is slow."], "members": [{"member": "C_Si–v_Ge", "note": "Its own record has further notes.", "HSE06": 0.03, "DD-r²SCAN": 0.02, "HISS": 0.0, "r²SCAN": 0.0}, {"member": "C_Si–v_Si", "note": "Its own record has further notes. DD-r²SCAN's and r²SCAN's rest on an extended curve.", "HSE06": 0.09, "DD-r²SCAN": 0.01, "r²SCAN": 0.03}], "agreement": {"margin": 0.03, "all methods": {"on_each_member's_sign": {"agree": 0, "disagree": 0, "too_close_to_tell": 2}, "on_each_pair's_order": {"agree": 0, "disagree": 0, "too_close_to_tell": 1}}, "DD-r²SCAN against HSE06": {"on_each_member's_sign": {"agree": 0, "disagree": 0, "too_close_to_tell": 2}, "on_each_pair's_order": {"agree": 0, "disagree": 0, "too_close_to_tell": 1}, "mean_difference": -0.045, "mean_absolute_difference_as_percent_of_the_mean_size": 75.0, "mean_absolute_difference_in_changes_between_members_as_percent_of_their_mean_size": 116.7}, "r²SCAN against HSE06": {"on_each_member's_sign": {"agree": 0, "disagree": 0, "too_close_to_tell": 2}, "on_each_pair's_order": {"agree": 0, "disagree": 0, "too_close_to_tell": 1}, "mean_difference": -0.045, "mean_absolute_difference_as_percent_of_the_mean_size": 75.0, "mean_absolute_difference_in_changes_between_members_as_percent_of_their_mean_size": 50.0}}}, {"quantity": "the classical barrier to capturing a hole, in eV, where the level is in the gap and the curves give one under 2.5", "methods_and_checks": ["DFT, in supercells of 120 to 224 sites, with the screened hybrid HSE06, r²SCAN with 1/ε∞ of exact exchange (DD-r²SCAN), the middle-range hybrid HISS and plain r²SCAN. Each has its own band edges and its own curves, along the line between the two charges' minima. A small v is a vacancy. These missed their lab check: half of 16 in HSE06 were 0.12 to 2.3 eV where the measured activation energy is under 0.09, so a high one doesn't show that the real capture is slow."], "members": [{"member": "C_Si–v_Ge", "note": "Its own record has further notes. HSE06's, DD-r²SCAN's, HISS's and r²SCAN's rest on an extended curve."}, {"member": "C_Si–v_Si", "note": "Its own record has further notes. HSE06's is 0.9 to over 2.5, by where the extension begins. r²SCAN's rests on an extended curve. In HSE06 the range of the hole's barrier includes an extension from a point at which two orbitals seem to mix, which tends to be too high."}]}]}